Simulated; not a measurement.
{"formula": "PdSeO4", "space_group": "C2/c", "property": "point defect", "of": {"defect": "F on O's site", "site": ["O", "8f", 0.1766, 0.0809, 0.7827]}, "method": {"name": "DD-RSH-CAM supercell at one k-point, with the atoms held where r²SCAN left them after a search in PBEsol, and corrected for its size", "program": "VASP 6.6.1, with our DFT code for the band gap and the permittivities, and pydefect 0.10.1 for the correction", "known_error": "Seventeen donors' levels were 0.19 eV from measured ones on average, but the six deeper than 0.1 eV were 0.4 off and the worst 1.7."}, "notes": ["Charges from +1 to −1 were calculated, in a supercell of 48 atoms whose images lie 9.9 Å apart. There, at one mean-value k-point, away from Γ, VASP relaxed twelve defect structures with PBEsol, and then, with r²SCAN, the best at each charge that the defect held. A relaxation stops, often at its first step in the second functional, once it is predicted to gain under 4 meV more in the first or 8 meV in the second, and that gain is counted. One that runs out of steps may have up to 50 meV left. The size correction (after Kumagai and Oba) uses a static permittivity of 4.9 to 6.6 by axis. Of two sites it is on the one that is lowest at a charge of +1, by 0.46 eV in PBEsol. Its other charges were started only there, and on another site its levels may differ.", "VASP then ran DD-RSH-CAM on four of the defect's structures and on the perfect cell, with the atoms held. Those are the states that were stable in r²SCAN or might become so, and the hybrid hasn't tested any other charge. The valence-band top is the perfect cell's highest level, moved by r²SCAN's step from its k-point to the true top, and the gap of 5.6 eV is DD-RSH-CAM's by our DFT code. DD-RSH-CAM's share of exact exchange falls from 100% at short range to 24% at long range, which is the inverse of the crystal's electronic permittivity, and is half way between at 0.4 Å. Where a band edge is made of d levels whose shell isn't full, DD-RSH-CAM's gap can be far too wide: by 1 to 3 eV in the monoxides from MnO to NiO (Liu et al., 2020, J. Phys.: Condens. Matter 32, 015502). In our tests it is 0.7 eV too wide in TiO₂, whose shell is empty, and in LiCoO₂, whose cobalt has no moment, it is 6.5 eV where HSE06 gives 4.2.", "Only the nearest neighbours are listed, so longer bonds may be left out.", "The remaining notes are on the crystal's structure and ground state.", "In our tests on compounds of Rh, Ir, Pd, Pt or Au with oxygen or a halogen, the gap in r²SCAN was typically 30 to 50% narrower than HSE06's, which may itself be too wide."], "caution": "Some of these results are doubtful; see the notes after them.", "values": {"host_band_gap_eV": 5.58, "stable_charges": [0, -1], "further_charges_may_be_stable": true, "transition_levels": [{"charges": "0/-1", "above_valence_band_eV": 2.47, "below_conduction_band_eV": 3.11}]}, "structure": {"cell": {"a": 7.961, "b": 5.883, "c": 7.925, "beta": 96.81}, "sites": [["Pd", "4c", 0.25, 0.25, 0], ["Se", "4e", 0, 0.0712, 0.25], ["O", "8f", 0.0186, 0.2311, 0.0799], ["O", "8f", 0.1766, 0.0809, 0.7827]], "relaxed_in": "r²SCAN", "starting_structure": "a calculated one from the Materials Project"}, "ground_state": {"method": "r²SCAN", "program": "our DFT code", "energy_above_hull_meV_per_atom": 77, "magnetic_order": "none"}, "notes_on_the_results": {"notes": ["A charge of +1 isn't counted, since its last carriers may belong to the host, and stay near the defect only in so small a cell. But it may be a real state of the defect.", "As the Fermi level rises through the gap, the defect's charge seems to go from +1 to 0, then −1. (+1/0) isn't settled, and came out 0.19 eV above the valence-band top and 5.39 eV below the conduction-band bottom. (0/−1) lies 2.47 eV above the valence-band top and 3.11 eV below the conduction-band bottom.", "Counting from the valence-band top, the study from r²SCAN's energies, in HSE06's gap of 3.3 eV, has (0/−1) at 1.53 eV. That puts (0/−1) 1.78 eV below HSE06's conduction-band bottom.", "At a charge of +1, it has 1 Pd at 1.94 Å and 1 Se at 2.23 Å, where O had 1 Se at 1.66 Å and 1 Pd at 2.01 Å, and lies 0.7 Å off the site. At a charge of 0, with one unpaired electron and 49% of the atoms' spin on one O, it has 1 Pd at 1.95 Å and 1 Se at 2.28 Å, where O had 1 Se at 1.66 Å and 1 Pd at 2.01 Å, and lies 0.8 Å off the site. At a charge of −1, it has 1 Pd at 1.94 Å, where O had 1 Se at 1.66 Å and 1 Pd at 2.01 Å (of which 1 Se is now 2.40 Å away), and lies 1.0 Å off the site.", "At a charge of +1, DD-RSH-CAM leaves a force of 3.8 eV/Å, net of any in the perfect cell, on an atom, so that state might gain up to some tenths of an eV by relaxing.", "The remaining notes are on the crystal's structure and ground state.", "Learned potentials relaxed some other structures of this formula and put them higher, and DFT didn't calculate them, so one may still be lower."]}, "run_times": {"this_property": ["Our DFT code, r²SCAN DFPT permittivity and Born charges with their ground state (12 atoms, 96 k-points, further k-points of its own for the field's response): 27 s on 16 vCPUs (AMD EPYC).", "Our DFT code, RPA@r²SCAN dielectric matrix at one q-point with its ground state (12 atoms, 3 k-points, 769 empty bands, 150 eV screening cutoff): 11 s on 16 vCPUs (AMD EPYC).", "Our DFT code, DD-RSH-CAM single point (12 atoms, 48 k-points): 47 s on 16 vCPUs (AMD EPYC).", "Our DFT code, DD-RSH-CAM's screened stand-in single point with band energies (12 atoms, 48 k-points, bands at 6 k-points): 82 s on 16 vCPUs (AMD EPYC).", "Our DFT code, r²SCAN single point (12 atoms, 48 k-points): 10 s on 4 vCPUs (Intel Xeon Platinum 8488C).", "Our DFT code, HSE06 single point with band energies (12 atoms, 48 k-points, bands at 6 k-points): 73 s on 16 vCPUs (AMD EPYC).", "Our DFT code, r²SCAN single point with band energies (12 atoms, 108 k-points, bands at 4 k-points): 9 s on 4 vCPUs (AMD EPYC).", "Our DFT code, r²SCAN DFPT Γ-point phonons, permittivity and Born charges with their ground state (12 atoms, 96 k-points, further k-points of its own for the field's response): 41 s on 16 vCPUs (Intel Xeon).", "pydefect, finite-size charge corrections, 17 runs: 2 to 3 s each on 4 vCPUs (AMD EPYC), summing to 44 s.", "Its runs, timed or not, include those on the perfect crystal, and the semilocal search for the defect's structures."]}}